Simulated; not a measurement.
{"formula": "SrCePuN3", "space_group": "P2_1/m", "property": "band gap", "method": {"name": "HSE06, without phonons or spin–orbit coupling", "program": "dft", "known_error": "We have no test on such magnets, and in our tests on four magnetic dioxides of actinides HSE06 missed the measured gap by 0.3 eV on average."}, "notes": ["The least direct gap is taken within one spin.", "Spin–orbit coupling, which is left out, splits the 5f bands of plutonium, and may change this gap markedly.", "HSE06's band edges were sought on its k-mesh, at points where the ground state's bands lie at or near their edges, and where its own levels pointed to a narrower gap. So a place that symmetry doesn't fix is usually taken from those bands, and is only rough.", "HSE06 with spin–orbit coupling isn't set up here for magnets.", "Coordinates of k are in the reciprocal axes of the conventional cell.", "The remaining notes are on the crystal's structure and ground state.", "r²SCAN leaves the 4f electron of trivalent Ce at the Fermi level, which can make an insulator a metal. A partly filled 4f shell has several states in r²SCAN, and a calculation can end in one that is up to 0.1 eV per atom above the lowest.", "A partly filled 5f shell has several states in r²SCAN, and a calculation can end in one that is up to 0.1 eV per atom above the lowest, with another gap and another ranking of the magnetic orders.", "r²SCAN puts the filled 5f levels of plutonium too high and the empty ones too low, so the real gap may be much wider than r²SCAN's.", "The ground state's two gaps alone don't show whether spin–orbit coupling has inverted the bands.", "r²SCAN can choose the wrong magnetic order, or give one to a crystal that really has none."], "caution": "The crystal's structure or ground state is in some doubt; see the notes after the results.", "values": {"band_gap_eV": 0.92, "gap_type": "indirect, but nearly direct", "valence_top_at": "near k = (0.47, 0.42, 0.01)", "conduction_bottom_at": "Γ", "least_direct_gap_eV": 0.94, "least_direct_gap_at": "near k = (0.49, 0.4, 0.01)", "band_gap_with_spin_orbit_eV": null}, "structure": {"cell": {"a": 6.171, "b": 3.648, "c": 9.182, "beta": 101.3}, "sites": [["Sr", "2e", 0.1494, 0.25, 0.1912], ["Ce", "2e", 0.7402, 0.25, 0.4593], ["Pu", "2e", 0.3646, 0.25, 0.8521], ["N", "2e", 0.0508, 0.25, 0.6453], ["N", "2e", 0.5348, 0.25, 0.6435], ["N", "2e", 0.7211, 0.25, 0.0208]], "relaxed_in": "r²SCAN", "starting_structure": "a calculated one from the Alexandria database"}, "ground_state": {"method": "r²SCAN", "program": "dft", "energy_above_hull_meV_per_atom": 83, "band_gap_eV": 0.14, "band_gap_with_spin_orbit_eV": 0.15, "magnetic_order": "ferromagnetic"}, "notes_on_the_results": {"notes": ["Both edges belong to the majority spin.", "The remaining notes are on the crystal's structure and ground state.", "The ground state's moments on plutonium are the spins alone, without the orbital moments that spin–orbit coupling brings. The real moments on plutonium, and their order, may be quite different, or they may vanish."]}, "run_times": {"this_property": ["HSE06 single point with band energies, 5 runs (12 atoms, 36 k-points, spin-polarised): from 5.2 min (bands at 8 k-points) to 23 min (bands at 15 k-points) on 16 vCPUs (Intel Xeon), summing to 49 min.", "PBEsol+U single point, 2 runs (12 atoms, 12 k-points, spin-polarised): 16 to 23 s each on 4 vCPUs (Intel Xeon).", "PBEsol+U search for the lowest filling of the orbitals (12 atoms, 12 k-points, spin-polarised, light settings): 60 s on 4 vCPUs (Intel Xeon).", "Together these used 13 vCPU-hours."]}}